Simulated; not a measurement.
{"formula": "Mg8Pt2Ag", "space_group": "C2/m", "property": "optical response and colour of a metal", "method": {"name": "r²SCAN", "program": "dft", "known_error": "In our tests on 21 metals, its reflectance near 633 nm missed the measured one by 4 percentage points in the median, but by 19 to 28 in copper, TiN and AuAl₂, and in an earlier test by 38 in VN."}, "notes": ["The spectrum is that of independent particles, without local fields or spin–orbit coupling. The free electrons' damping isn't calculated, but taken as 0.1 eV. The transitions between bands are smeared by 0.1 eV, and their lifetimes, which would smooth peaks and dips, are left out.", "A reflectance is a flat surface's at normal incidence, and the colour is that of its mirror reflection in daylight. They and ε are means over polarisations. The film is free-standing and has that mean ε, and the sunlight is AM1.5G. The sphere is far smaller than the wavelength, and a value for a range is a mean over photon energy.", "The lowest plasmon is taken as the first energy at which ε₁ rises through zero with an ε₂ under 2, or under 5 if that zero is sharp. The strongest peak of energy loss can lie far higher. Over 8 eV ε₁ often grazes zero, so the plasmon can be many eV wide, and another zero could have counted. Its energy hasn't been tested against measurement."], "structure": {"cell": {"a": 8.011, "b": 11.667, "c": 4.921, "beta": 104}, "sites": [["Mg", "4g", 0, 0.2432, 0], ["Mg", "4i", 0.3692, 0, 0.1812], ["Mg", "8j", 0.1909, 0.1299, 0.5807], ["Pt", "4h", 0, 0.3204, 0.5], ["Ag", "2a", 0, 0, 0]], "relaxed_in": "r²SCAN", "starting_structure": "a calculated one from the Alexandria database"}, "values": {"unscreened_plasma_energy_of_free_electrons_eV": 5.55, "least_unscreened_plasma_energy_over_polarisations_eV": 4.78, "polarisation_of_plasmon_and_onset": "in the direction in which the crystal conducts best", "lowest_plasmon_eV": 10.15, "interband_onset_eV": null, "reflectance_percent": {"450 nm": 79, "550 nm": 78, "633 nm": 79, "650 nm": 79}, "permittivity_at_633_nm": {"ε1": -21, "ε2": 15}, "interband_ε2": {"0.5 eV": 111, "0.75 eV": 59, "1 eV": 48, "1.25 eV": 33, "1.5 eV": 25, "2 eV": 13, "3 eV": 4.3, "5 eV": 2.6}, "plasmonic_quality_−ε1/ε2_at_633_nm": 1.4, "colour_CIELAB": {"L*": 91, "a*": 1, "b*": 0, "C*": 1}, "sunlight_absorbed_by_an_opaque_piece_percent": 21, "daylight_through_a_10_nm_film_percent": 27, "width_of_hyperbolic_range_eV": 0.0, "absorption_of_a_small_sphere_in_water_um2_per_um3": {"400 to 700 nm": 15, "700 to 1350 nm": 2.7}, "mean_interband_ε2_from_800_to_2500_nm": 50}, "ground_state": {"method": "r²SCAN", "program": "dft", "energy_above_hull_meV_per_atom": 89, "magnetic_order": "none"}, "notes_on_the_results": {"notes": ["The free electrons' plasma energy is 5.55 eV (5.9 at 30° from c, 5.9 along b and 4.8 at 44° from a). The plasmon is given for light polarised in the direction in which the crystal conducts best. With the transitions between bands, the lowest plasmon lies at 10.15 eV, where that polarisation's ε₁ rises through zero and ε₂, with the free electrons' part, is 0.89.", "For light polarised in the direction in which the crystal conducts best, the ε₂ of the transitions between bands is already over 1 at 0.3 eV, the lowest energy that is looked at, so no onset is given. A clear window, in which it stays under 1 just above the plasmon, is looked for only where the plasmon lies under 5 eV.", "At 633 nm, depending on the polarisation, the reflectance runs from 77 to 81%, a contrast of 4 points.", "The absorption of a small sphere of it in water has no strong, clear peak between 0.5 and 5 eV, but rises to 176 μm² per μm³ by 5 eV. The sphere's plasmon needs ε₁ near −3.5 and a small ε₂."]}, "run_times": {"this_property": ["r²SCAN single point with independent-particle optics (11 atoms, 288 k-points, 145 bands, k·p interpolation between the k-points): 1.7 min on 16 vCPUs (Intel Xeon)."]}}